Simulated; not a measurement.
{"formula": "CsLaP4O12", "space_group": "P2_1", "property": "the band gap in LAK, TASK, mTASK or HLE17, semilocal stand-ins for a hybrid", "method": {"name": "a meta-GGA made for gaps, starting from the crystal as relaxed in r²SCAN", "program": "VASP 6.6.1", "settings": {"functional": "LAK"}, "run_in": "LAK", "in_general": "Each meta-GGA is self-consistent on the ground state's structure and magnetic order, without spin–orbit coupling. Against measured gaps, our mean signed errors for s–p semiconductors and for insulators over 4.5 eV were: TASK +0.1 and −0.5 eV, mTASK +0.4 and +0.5, LAK −0.2 and −2.4, HLE17 −0.3 and −1.7, and r²SCAN −0.6 and −2.5. All were low for oxides with empty d shells, and TASK averaged −0.7 in oxides and fluorides. VASP gives the levels, and our own scripts find the band edges. Any check in GPAW calls Libxc through a wrapper of our own for LAK and HLE17, and makes some of its PAW files afresh."}, "values": {"band_gap_in_LAK_in_eV": 5.8, "excess_of_the_least_direct_gap_over_the_band_gap_in_LAK_in_eV": 0}, "structure": {"cell": {"a": 7.262, "b": 9.34, "c": 8.883, "beta": 99.41}, "sites": [["Cs", "2a", 0.173, 0.0025, 0.1777], ["La", "2a", 0.2968, 0.837, 0.6973], ["P", "2a", 0.1479, 0.4621, 0.5441], ["P", "2a", 0.1956, 0.41, 0.2278], ["P", "2a", 0.4158, 0.6111, 0.072], ["P", "2a", 0.4392, 0.2299, 0.6267], ["O", "2a", 0.0038, 0.8674, 0.8161], ["O", "2a", 0.0355, 0.8883, 0.4897], ["O", "2a", 0.1591, 0.5979, 0.6316], ["O", "2a", 0.2281, 0.4917, 0.3893], ["O", "2a", 0.2291, 0.5382, 0.1157], ["O", "2a", 0.2926, 0.3546, 0.6406], ["O", "2a", 0.3445, 0.2999, 0.2312], ["O", "2a", 0.3458, 0.0893, 0.5931], ["O", "2a", 0.3557, 0.6826, 0.924], ["O", "2a", 0.424, 0.783, 0.4676], ["O", "2a", 0.427, 0.0068, 0.9102], ["O", "2a", 0.4559, 0.7346, 0.1984]], "relaxed_in": "r²SCAN", "starting_structure": "a measured one from the Crystallography Open Database"}, "notes_on_the_results": {"notes": ["Band gap in LAK, by VASP, on the structure that r²SCAN gave: 5.80 eV, direct, at Γ.", "Band gap in r²SCAN itself, by our DFT code in the ground state: 6.07 eV, direct, at a point near k = (0.16, 0.22, 0.4). Here k is in the reciprocal axes of the conventional cell."]}, "run_times": {"this_calculation": ["VASP, LAK ground state and band-edge search (36 atoms, 16 k-points): 35 min on 16 vCPUs (Intel Xeon)."]}}